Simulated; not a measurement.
{"material": "amorphous SiO₂/largely crystalline HfO₂ with an oxide layer of Dy, at 10.9×10¹⁴ cations/cm²", "family": "thinner and thicker dipole layers between amorphous silica and largely crystalline hafnia", "design": {"dopant": "Dy", "codopant": null, "share": 50, "cations": 12}, "added_cations_1e14_per_cm2": {"Dy": 10.88}, "method": "Learned potentials made this structure. NEP89 quenched the two films, and PET-MAD relaxed them, and then, with every mass set to 25 u, melted the middle of the stack at 5000 K, held it at 3200 K for 4.5 ps, cooled it to 1400 K in 9 ps and then to 100 K, and relaxed it. r²SCAN in our DFT code at 500 eV (PAW, Γ point, dipole correction) then relaxed it for up to 12 steps, towards 0.12 eV/Å. Atoms tagged 0 stayed where the potentials put them, and those tagged 2 moved as one body. The undoped stacks' and crystalline oxides' values were calculated beforehand in our DFT code, with the same PAW files. A threshold shift is the vacuum step of a blank, which is the same stack with a layer of HfO₂, less this stack's. The learned potential is poor for open 4f shells, so it melted Y in place of Dy, and only the DFT relaxation tells the two apart. There Dy is trivalent, with its 4f electrons held in the core, so their levels are left out of the gap. The blank's layer has as many cations as this one. What HSE06 adds to the blank is taken from a blank with eight. No cell was tested for whether bonds still join the silica to the hafnia.", "check_against_measurements": "At this dose the method failed its check. With La, Al and Y, mean shifts from the blank were 0.37 V off, where predicting no shift gives 0.29, though the three came out in the measured order. From the stack with no layer, which wasn't the check's zero, they were 0.20 V off. The measured values were interpolated or scaled from other doses, and the other elements and quantities are unchecked at this one. Measured with Dy alone, in other stacks: about −0.25 V from a 1 nm cap, of which an unknown share reached the interface (Van Elshocht et al., Journal of Vacuum Science and Technology B 27, 209, 2009).", "limits": "There is no silicon channel, gate metal or fixed charge, and the layer was put at the interface by hand. The potentials have no explicit long-range electrostatics. PET-MAD's energies favour large dipoles more than r²SCAN's do, so it probably exaggerates differences between layers. The slab's free faces can set its gap. The melt's height is fixed by an assumed volume for each oxide, which the added thickness mostly repeats.", "note": "This is one small glass. Its step scatters from glass to glass by 0.6 to 1.2 V, depending on the layer, so only the mean of many is a prediction. A state's shares are as our DFT code divides it among the atoms, and another division would give other shares.", "caution": "Some of these results are doubtful; see the notes after them.", "zero_of_the_shifts": "The blank only adds HfO₂ to HfO₂, which should shift nothing, yet its vacuum step lies 0.41 ± 0.05 V from that of the stack with no layer, for an unknown cause. So the zero of these shifts is unsure by about that much, and those from the blank were mostly more negative than the measured ones.", "threshold_shift_of_all_cells_V": {"mean": -0.648, "standard_error": 0.07, "cells": 127, "mean_from_the_stack_with_no_layer": -0.243}, "r2SCAN": {"vacuum_step_hafnia_less_silica_eV": -1.555, "slab_gap_eV": 4.197, "highest_filled_state_shares": {"O": 0.95, "Si": 0.01, "Hf": 0.01, "Dy": 0.03}, "lowest_empty_state_shares": {"O": 0.4, "Si": 0.0, "Hf": 0.59, "Dy": 0.0}, "threshold_shift_V": -0.201, "largest_force_left_eV_per_angstrom": 0.089, "dopants": {"Dy": {"effective_coordination_number": 5.2, "oxygen_bond_angstrom": 2.26, "share_of_its_oxygens_on_Si": 0.56, "share_of_its_oxygens_on_Hf": 0.33}}, "Si_O_Si_bridges": 39, "oxygens_on_one_Si": 18, "O_O_bonds": 0}, "structure_from_the_learned_potentials": {"cell_angstrom": [10.5, 10.5, 30.0], "elements": "O O O O O O O O O Si O O Si Si O Si Si Si O O O O O O O Si O O O O O Si O O O O O O O O O O Si Si Si O Si O O O Si O O O Si Si O O Si Si Si O Si O Si Si O O Si O Si Si O Hf O O Hf Hf Hf O O Hf Hf O O O O Hf O O O O Hf Hf Hf Hf Hf O O O O Hf Hf O O O Hf O Hf O O O Hf Hf O O Hf O O Hf O Hf O O O Hf Hf O O O O O O Hf O O O O O O O O O O O O O Dy O O O O Dy O Dy O O O Dy O O Dy Dy Dy Dy O O Dy O Dy O Dy O Dy", "tags": "011011101101010001010010001001110010000111001101111111010001000001001111211122121221111211221111112221122222122211212222221212211111221222121111111111111111111111111111111111", "positions_angstrom": [[2.528, 2.356, 7.617], [2.69, 7.827, 10.72], [7.87, 0.308, 10.206], [9.384, 2.866, 5.344], [1.079, 2.376, 14.151], [10.072, 5.679, 12.189], [9.048, 8.776, 15.013], [5.701, 1.542, 8.003], [4.324, 2.108, 10.36], [2.588, 8.594, 9.335], [9.777, 0.232, 5.614], [10.296, 10.298, 10.601], [1.121, 2.605, 8.391], [9.222, 8.699, 16.645], [4.651, 5.591, 5.075], [5.046, 5.304, 8.229], [5.757, 1.38, 6.39], [9.078, 9.839, 9.669], [10.267, 6.33, 7.43], [6.807, 1.447, 12.694], [6.161, 8.542, 7.732], [0.676, 4.146, 8.235], [1.937, 7.947, 13.44], [8.3, 8.687, 6.063], [2.06, 7.514, 8.215], [2.782, 2.344, 5.999], [1.824, 0.724, 12.01], [6.246, 7.569, 5.289], [6.214, 5.723, 7.197], [8.581, 8.398, 10.243], [1.941, 10.074, 9.466], [8.753, 5.384, 11.278], [2.756, 3.814, 5.311], [6.211, 10.37, 5.915], [6.82, 2.513, 10.39], [10.495, 1.789, 7.55], [9.468, 9.701, 8.069], [2.093, 6.323, 5.906], [4.251, 1.66, 5.777], [4.046, 9.068, 8.82], [1.157, 2.056, 9.896], [5.936, 8.41, 10.525], [6.706, 8.83, 6.235], [8.045, 3.649, 5.931], [2.727, 8.883, 14.512], [3.807, 10.125, 17.448], [3.29, 5.213, 5.893], [9.883, 7.166, 16.76], [9.238, 2.006, 11.789], [4.884, 6.588, 9.181], [2.16, 1.37, 13.455], [5.485, 4.029, 9.058], [6.245, 0.866, 15.314], [7.939, 4.246, 12.126], [1.117, 7.121, 6.944], [6.926, 1.991, 14.321], [1.428, 1.684, 5.35], [7.371, 4.934, 5.103], [9.78, 4.975, 8.196], [7.804, 1.561, 11.292], [6.162, 5.963, 5.592], [6.855, 2.518, 5.954], [9.676, 9.382, 6.498], [8.59, 4.231, 7.371], [10.389, 1.69, 5.918], [5.32, 8.153, 9.029], [3.717, 4.89, 7.424], [0.492, 8.458, 6.253], [7.363, 8.118, 11.284], [9.162, 5.204, 9.703], [5.521, 2.423, 9.358], [1.211, 0.553, 10.519], [3.617, 9.04, 24.925], [3.591, 4.172, 19.672], [1.783, 0.314, 19.146], [6.916, 4.757, 17.477], [1.868, 2.639, 24.495], [1.868, 7.888, 24.493], [0.137, 4.193, 19.518], [7.12, 6.599, 24.862], [3.663, 2.735, 21.088], [3.617, 5.224, 23.395], [5.368, 7.887, 24.494], [8.845, 5.551, 19.245], [8.848, 5.322, 14.615], [3.599, 5.461, 21.284], [7.126, 5.488, 21.206], [0.121, 10.474, 23.394], [3.66, 8.01, 20.937], [1.915, 3.061, 19.294], [0.116, 3.79, 24.919], [5.367, 9.354, 23.105], [1.856, 1.612, 20.769], [5.4, 1.564, 20.765], [5.378, 6.904, 20.806], [0.094, 9.489, 19.544], [7.132, 4.258, 19.489], [3.465, 2.343, 13.458], [0.119, 6.6, 24.861], [3.619, 1.35, 24.868], [1.868, 4.103, 23.103], [7.237, 9.409, 19.397], [3.668, 9.452, 19.378], [8.87, 9.358, 23.101], [1.87, 1.377, 22.913], [8.871, 6.629, 22.907], [8.868, 2.637, 24.488], [0.119, 9.041, 24.919], [8.827, 1.647, 20.768], [7.115, 3.788, 24.914], [5.365, 1.375, 22.907], [7.119, 1.348, 24.858], [8.911, 6.868, 20.783], [1.909, 6.926, 20.801], [5.368, 6.626, 22.91], [1.91, 8.258, 19.043], [5.366, 2.638, 24.488], [8.867, 4.106, 23.1], [8.874, 1.378, 22.905], [0.117, 5.223, 23.393], [1.87, 6.625, 22.91], [7.118, 10.472, 23.392], [0.167, 0.206, 21.223], [3.618, 3.791, 24.921], [7.098, 8.018, 20.904], [7.117, 5.223, 23.393], [3.618, 10.473, 23.399], [0.131, 5.481, 21.192], [5.593, 0.281, 19.148], [2.187, 8.49, 15.992], [1.984, 5.604, 19.281], [3.647, 0.196, 21.07], [1.871, 9.352, 23.101], [8.869, 7.89, 24.49], [7.088, 0.203, 21.229], [3.618, 6.598, 24.865], [0.118, 1.349, 24.865], [5.366, 4.105, 23.099], [3.084, 2.124, 16.539], [7.118, 9.039, 24.918], [5.216, 2.913, 19.017], [0.106, 2.698, 20.993], [8.966, 8.24, 19.274], [7.044, 2.753, 20.93], [1.287, 5.514, 15.054], [0.334, 4.562, 17.527], [6.303, 6.939, 15.322], [5.43, 6.366, 17.245], [5.351, 8.139, 18.962], [4.75, 5.338, 12.662], [7.213, 8.682, 12.764], [7.542, 6.505, 11.497], [1.621, 6.477, 17.156], [8.85, 3.074, 19.195], [3.849, 7.317, 12.337], [5.277, 5.487, 19.363], [2.316, 0.036, 14.465], [8.423, 2.362, 14.723], [6.736, 9.049, 14.836], [4.299, 8.72, 14.102], [10.356, 9.681, 17.348], [5.019, 3.132, 12.148], [6.773, 5.453, 13.742], [8.939, 5.154, 16.777], [2.711, 3.838, 15.268], [0.197, 8.016, 21.01], [7.664, 9.013, 17.19], [10.444, 6.89, 14.064], [8.846, 0.246, 19.343], [5.008, 1.419, 17.198], [3.571, 5.349, 16.81], [1.853, 0.208, 16.807], [6.014, 3.365, 14.269], [9.708, 3.416, 13.369]]}, "structure_after_r2SCAN": {"cell_angstrom": [10.5, 10.5, 30.0], "elements": "O O O O O O O O O Si O O Si Si O Si Si Si O O O O O O O Si O O O O O Si O O O O O O O O O O Si Si Si O Si O O O Si O O O Si Si O O Si Si Si O Si O Si Si O O Si O Si Si O Hf O O Hf Hf Hf O O Hf Hf O O O O Hf O O O O Hf Hf Hf Hf Hf O O O O Hf Hf O O O Hf O Hf O O O Hf Hf O O Hf O O Hf O Hf O O O Hf Hf O O O O O O Hf O O O O O O O O O O O O O Dy O O O O Dy O Dy O O O Dy O O Dy Dy Dy Dy O O Dy O Dy O Dy O Dy", "tags": "011011101101010001010010001001110010000111001101111111010001000001001111211122121221111211221111112221122222122211212222221212211111221222121111111111111111111111111111111111", "positions_angstrom": [[2.528, 2.356, 7.617], [2.666, 7.865, 10.686], [7.886, 0.188, 10.126], [9.384, 2.866, 5.344], [1.113, 1.915, 14.094], [10.298, 5.385, 11.987], [9.35, 8.321, 14.773], [5.701, 1.542, 8.003], [4.283, 2.091, 10.306], [2.606, 8.606, 9.298], [9.777, 0.232, 5.614], [10.348, 10.16, 10.58], [1.121, 2.605, 8.391], [9.543, 8.159, 16.392], [4.651, 5.591, 5.075], [5.046, 5.304, 8.229], [5.757, 1.38, 6.39], [9.119, 9.743, 9.643], [10.267, 6.33, 7.43], [6.97, 1.31, 12.607], [6.161, 8.542, 7.732], [0.676, 4.146, 8.235], [2.196, 7.473, 13.207], [8.3, 8.687, 6.063], [2.06, 7.514, 8.215], [2.782, 2.344, 5.999], [1.938, 0.535, 11.859], [6.246, 7.569, 5.289], [6.214, 5.723, 7.197], [8.638, 8.265, 10.11], [1.919, 10.075, 9.267], [8.87, 5.277, 11.229], [2.756, 3.814, 5.311], [6.211, 10.37, 5.915], [6.798, 2.398, 10.354], [10.495, 1.789, 7.55], [9.468, 9.701, 8.069], [2.093, 6.323, 5.906], [4.251, 1.66, 5.777], [4.106, 9.085, 8.902], [1.141, 2.016, 9.885], [6.033, 8.223, 10.55], [6.706, 8.83, 6.235], [8.045, 3.649, 5.931], [2.987, 8.456, 14.21], [4.184, 9.55, 17.105], [3.29, 5.213, 5.893], [10.16, 6.616, 16.476], [9.323, 1.884, 11.573], [4.847, 6.581, 9.194], [2.256, 1.016, 13.358], [5.505, 4.029, 9.048], [6.629, 0.549, 15.144], [8.07, 4.09, 11.973], [1.117, 7.121, 6.944], [7.177, 1.793, 14.215], [1.428, 1.684, 5.35], [7.371, 4.934, 5.103], [9.78, 4.975, 8.196], [7.853, 1.458, 11.174], [6.162, 5.963, 5.592], [6.855, 2.518, 5.954], [9.676, 9.382, 6.498], [8.59, 4.231, 7.371], [10.389, 1.69, 5.918], [5.362, 8.137, 9.047], [3.717, 4.89, 7.424], [0.492, 8.458, 6.253], [7.52, 8.047, 11.258], [9.113, 5.245, 9.639], [5.496, 2.424, 9.338], [1.228, 0.474, 10.413], [4.016, 8.457, 24.528], [3.967, 3.635, 19.259], [2.175, -0.273, 18.828], [7.31, 4.321, 17.099], [2.267, 2.056, 24.097], [2.268, 7.305, 24.095], [0.537, 3.61, 19.119], [7.519, 6.016, 24.464], [4.066, 2.19, 20.684], [4.016, 4.641, 22.997], [5.767, 7.304, 24.096], [9.308, 4.973, 18.821], [9.05, 5.051, 14.331], [3.968, 4.895, 20.881], [7.552, 4.916, 20.79], [0.521, 9.891, 22.997], [4.043, 7.444, 20.566], [2.31, 2.49, 18.932], [0.515, 3.206, 24.521], [5.766, 8.771, 22.708], [2.255, 1.057, 20.4], [5.79, 1.028, 20.392], [5.762, 6.343, 20.43], [0.466, 8.918, 19.215], [7.536, 3.71, 19.073], [3.518, 2.03, 13.467], [0.518, 6.017, 24.464], [4.019, 0.766, 24.47], [2.268, 3.52, 22.706], [7.608, 8.863, 19.059], [4.056, 8.898, 19.031], [9.27, 8.775, 22.704], [2.27, 0.794, 22.516], [9.271, 6.046, 22.51], [9.267, 2.054, 24.09], [0.518, 8.458, 24.522], [9.212, 1.099, 20.377], [7.514, 3.205, 24.517], [5.764, 0.792, 22.51], [7.518, 0.765, 24.461], [9.303, 6.273, 20.388], [2.286, 6.353, 20.426], [5.767, 6.043, 22.512], [2.286, 7.687, 18.675], [5.766, 2.055, 24.091], [9.267, 3.523, 22.702], [9.273, 0.795, 22.508], [0.517, 4.64, 22.995], [2.27, 6.042, 22.512], [7.518, 9.889, 22.995], [0.554, -0.344, 20.858], [4.017, 3.208, 24.523], [7.477, 7.441, 20.537], [7.516, 4.64, 22.995], [4.017, 9.89, 23.001], [0.517, 4.899, 20.818], [5.942, -0.276, 18.806], [2.518, 8.013, 15.701], [2.288, 5.04, 18.909], [4.039, -0.357, 20.716], [2.27, 8.769, 22.704], [9.269, 7.307, 24.092], [7.48, -0.35, 20.849], [4.017, 6.015, 24.467], [0.518, 0.766, 24.467], [5.765, 3.522, 22.701], [3.327, 1.542, 16.405], [7.518, 8.456, 24.521], [5.619, 2.385, 18.63], [0.487, 2.144, 20.589], [9.336, 7.68, 18.928], [7.44, 2.204, 20.524], [1.414, 5.113, 14.809], [0.839, 3.852, 17.068], [6.491, 6.684, 15.079], [5.734, 5.864, 16.931], [5.724, 7.572, 18.603], [4.965, 5.05, 12.436], [7.499, 8.835, 12.616], [7.787, 6.476, 11.662], [1.931, 6.094, 16.848], [9.233, 2.504, 18.762], [4.071, 7.019, 11.985], [5.666, 4.926, 19.005], [2.488, -0.411, 14.212], [8.653, 2.286, 14.6], [7.05, 8.758, 14.68], [4.536, 8.377, 13.741], [10.719, 9.102, 17.06], [5.046, 2.864, 12.175], [6.919, 5.13, 13.613], [9.356, 4.49, 16.361], [2.578, 3.317, 15.389], [0.578, 7.441, 20.653], [8.01, 8.555, 16.926], [10.672, 6.578, 13.84], [9.235, -0.312, 18.989], [5.296, 0.917, 16.906], [3.82, 4.843, 16.615], [2.182, -0.346, 16.547], [6.172, 3.091, 14.245], [9.95, 3.211, 13.111]]}, "notes_on_the_results": {"known_limit": "Where our DFT code holds a lanthanide's 4f shell in the core, it uses pslibrary's PAW files with an added f projector. That projector was set by agreement with VASP, so a repeat in VASP isn't wholly independent. "}, "run_times": ["melt and quench of 2 cells with the learned potential PET-MAD, 64 runs (174 atoms): 2,479 to 5,408 s each on 4 vCPUs (AMD EPYC, Intel Xeon).", "r²SCAN relaxation in our DFT code, 127 runs (174 atoms): 151 to 1,354 s each on 16 vCPUs (AMD EPYC, Intel Xeon).", "HSE06 single point in our DFT code, 4 runs (174 atoms): 646 to 1,273 s each on 16 vCPUs (AMD EPYC, Intel Xeon)."]}